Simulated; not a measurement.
{"formula": "Sn2AsP", "space_group": "Amm2", "property": "orbital make-up of the electronic states", "method": {"name": "r²SCAN, with Löwdin's projections of the states", "program": "our DFT code", "known_error": "In our tests on 61 crystals, our DFT code and VASP agreed within 0.05 eV on a centre and 1 point on a share nine times in ten, but another choice of orbitals often changes a share by 10 to 60% of itself, and typically moves a centre by 0.1 eV, or by 0.3 for an early metal's d and 0.7 for a metal's p."}, "notes": ["Our DFT code projects the states on free atoms' orbitals, made orthogonal by Löwdin's method, and our own script averages over energy, so counts and shares are approximate.", "A shell's centre is the mean energy of the middle 80% of its filled states, over all its element's atoms, and its marks are the means around their 10% and 90% points. Its count includes its share of the bonds, so a formally empty shell has one too.", "Energies are from the Fermi level, and states are counted down to −17 eV. A shell may have gaps between its marks, so its centre is a mean and needn't be a level. Weight in a distant band can pull a mark far out, and the centre too.", "Densities of states are of both spins, and are converged to about 5%, except beside narrow peaks and in dips. Those at the Fermi level are averaged over about 0.1 eV, so beside a steep edge they take in its tail.", "The rest of the states lies in shells that aren't named, such as most elements' outer s, or in no orbital, as between the atoms.", "These states are calculated without spin–orbit coupling, which would split Sn 5p."], "structure": {"cell": {"a": 5.516, "b": 5.525, "c": 6.216}, "sites": [["Sn", "2a", 0, 0, 0], ["Sn", "2b", 0.5, 0, 0.4815], ["As", "2a", 0, 0, 0.5658], ["P", "2b", 0.5, 0, 0.0613]], "relaxed_in": "r²SCAN", "starting_structure": "a calculated one from the Alexandria database"}, "values": {"filled_shells": {"Sn 5s": {"electrons_per_atom": 1.5, "centre_eV": -7.02, "lower_mark_eV": -11.8, "upper_mark_eV": -1.7}, "Sn 5p": {"electrons_per_atom": 2.1, "centre_eV": null, "lower_mark_eV": null, "upper_mark_eV": -1.1}, "As 4s": {"electrons_per_atom": 1.6, "centre_eV": -11.13, "lower_mark_eV": -12.8, "upper_mark_eV": -5.3}, "As 4p": {"electrons_per_atom": 3.6, "centre_eV": -3.52, "lower_mark_eV": -7.6, "upper_mark_eV": -1.2}, "P 3p": {"electrons_per_atom": 3.7, "centre_eV": -3.4, "lower_mark_eV": -7.3, "upper_mark_eV": -1.2}}, "states_at_the_fermi_level_per_eV_per_atom": 0.27, "mean_states_per_eV_per_atom_in_ranges_from_the_fermi_level": {"−1.5 to 0 eV": 0.34, "−0.3 to 0 eV": 0.26, "0 to 0.3 eV": 0.27, "0 to 1.5 eV": 0.33}, "shares_at_the_fermi_level_percent": {"Sn 5p": 33, "Sn 5s": 23, "P 3p": 20, "As 4p": 16, "As 4s": 3, "the rest": 6}, "states_at_the_fermi_level_per_eV_per_atom_of_its_element": {"Sn 5s": 0.12, "Sn 5p": 0.18, "As 4s": 0.03, "As 4p": 0.17, "P 3p": 0.21}}, "ground_state": {"method": "r²SCAN", "program": "our DFT code", "energy_above_hull_meV_per_atom": 38, "magnetic_order": "none"}, "notes_on_the_results": {"notes": ["Part of Sn 5p lies far down, among the s bands, which pull its lower mark down to −11.6 eV, and can pull its centre too, which comes out at −4.46 eV, so neither is given as a value.", "Within 1.5 eV of the Fermi level the density of states, per eV and atom and averaged over about 0.1 eV, is highest (0.62) at +1.00 eV. It stays above half of that from +0.63 to +1.23 eV. Within 1.5 eV of the Fermi level it is lowest (0.13) at +1.45 eV."]}, "run_times": {"this_property": ["Our DFT code, r²SCAN single point with density of states (4 atoms, 567 k-points, 3,072-point k-mesh for the density of states): 43 s on 4 vCPUs (AMD EPYC)."]}}